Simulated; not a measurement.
{"formula": "C10H12Nd2O14", "space_group": "P-1", "property": "refractive index and optical absorption", "method": {"name": "r²SCAN+rVV10 by independent particles, moved to HSE06's gap, without excitons, local fields, phonons or spin–orbit coupling", "program": "our DFT code"}, "notes": ["Local fields, which are strong in a molecule or a molecular ion, would lower the index most along its bonds, and can halve the birefringence, though they hardly changed a carbonate's. The 4f electrons of Nd are held in the core, so every transition from or to them is missing, and the real crystal can absorb light below these onsets.", "Coordinates of k are in the reciprocal axes of the conventional cell.", "The remaining notes are on the crystal's structure and ground state.", "Nd is calculated as trivalent, with its 4f electrons held in the core, so their moment and levels are left out. Its PAW file is pslibrary's, regenerated with an added f projector that was set by agreement with VASP.", "The gap in r²SCAN+rVV10 is usually too narrow, but the 4f levels that are left out, above all Pr's and Tb's, can really lie inside a wide gap, and make the real one narrower still."], "values": {"refractive_index_at_long_wavelengths": 1.65, "electronic_permittivity": 2.73, "refractive_index_at_589_nm": 1.67, "refractive_index_at_589_nm_by_polarisation": {"at 25° from a": 1.62, "at 19° from b": 1.65, "at 28° from c": 1.73}, "birefringence_at_long_wavelengths": 0.098, "birefringence_at_589_nm": 0.106, "abbe_number": 57, "onset_of_direct_absorption_at_1_per_μm_eV": 5.94, "onset_above_band_gap_eV": 0.46, "onset_of_direct_absorption_at_10_per_μm_eV": 6.68, "direct_absorption_at_589_nm_per_μm": 0, "efficiency_of_an_ideal_solar_cell_0.5_μm_thick_by_direct_absorption_percent": 0.0}, "structure": {"cell": {"a": 6.852, "b": 7.363, "c": 7.971, "alpha": 102.09, "beta": 104.39, "gamma": 100.54}, "sites": [["Nd", "2i", 0.0382, 0.1006, 0.282], ["H", "2i", 0.2017, 0.4784, 0.0433], ["H", "2i", 0.3302, 0.6504, 0.9571], ["H", "2i", 0.3817, 0.1438, 0.1047], ["H", "2i", 0.4439, 0.6679, 0.3595], ["H", "2i", 0.4501, 0.4671, 0.782], ["H", "2i", 0.5278, 0.2181, 0.302], ["C", "2i", 0.1187, 0.5384, 0.5225], ["C", "2i", 0.152, 0.7535, 0.1219], ["C", "2i", 0.2918, 0.6271, 0.0769], ["C", "2i", 0.3427, 0.1735, 0.7431], ["C", "2i", 0.484, 0.6577, 0.2345], ["O", "2i", 0.0564, 0.8248, 1.0023], ["O", "2i", 0.1308, 0.789, 0.2759], ["O", "2i", 0.1981, 0.6996, 0.6362], ["O", "2i", 0.2062, 0.0999, 0.5904], ["O", "2i", 0.2135, 0.4356, 0.4457], ["O", "2i", 0.3231, 0.1079, 0.8737], ["O", "2i", 0.3816, 0.1627, 0.23]], "relaxed_in": "r²SCAN+rVV10", "starting_structure": "a measured one from the Crystallography Open Database"}, "ground_state": {"method": "r²SCAN+rVV10", "program": "our DFT code", "energy_above_hull_meV_per_atom": 89, "magnetic_order_without_4f_moments": "none"}, "notes_on_the_results": {"notes": ["Every transition is moved up by 1.35 eV, which makes the least direct gap 5.49 eV, as in HSE06. That is also its band gap.", "The transition across r²SCAN+rVV10's least direct gap, at the zone-boundary point k = (0.5, 0, 0), is forbidden or nearly so: its Kane energy 2|p|²/m is under 0.01 eV. The first transition at that point whose mean Kane energy is 1 eV or more lies 2.61 eV higher.", "Direct absorption that is under 1 per μm, but can still matter in a thick piece, begins at the least direct gap of 5.49 eV.", "Some polarisation reaches 1 per μm at 5.92 eV, and at 6.57 eV all of them do, a spread of 0.65 eV. The first polarisation lies at 43° from c and the last at 35° from a, 69° apart.", "Up to 12 eV, the mean ε₂, smoothed, has peaks of 2.4 at 8.0 eV and 3.1 at 10.2 eV.", "The onsets share the error of HSE06's gap. In our tests on crystals other than halides to which it gave 4 to 6 eV, HSE06 missed 14 measured band gaps by 0.4 eV on average, nearly always too narrow, and 28 edges of absorption by as much, either way."], "on_the_method": {"known_error": "We have no test with 4f electrons held in the core, and in our tests on 54 other crystals with direct gaps over 1.2 eV, it missed the refractive index measured below the gap by 3% on average."}}, "run_times": {"this_property": ["Our DFT code, HSE06 single point with band energies (38 atoms, 18 k-points, bands at 7 k-points): 3.8 min on 16 vCPUs (AMD EPYC).", "Our DFT code, r²SCAN+rVV10 single point with independent-particle optics, 2 runs (38 atoms, 48 k-points): 22 s (1 k-point for the optics, 68 empty bands) and 3.4 min (101 empty bands) on 16 vCPUs (AMD EPYC).", "Together these used 2.0 vCPU-hours."]}}